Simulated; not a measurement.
{"formula": "Sc3NiPd2Ga3", "space_group": "P-62m", "property": "electric field gradients and quadrupole couplings", "method": {"name": "r²SCAN", "program": "our DFT code", "known_error": "In our tests on 74 crystals, 83 quadrupole couplings of various elements lay typically 10% from the measured ones, and within 25% four times in five, though small ones can be far off."}, "notes": ["The gradients are for atoms at rest. Vzz is the tensor's principal value of largest size. A coupling is the size of eQVzz/h, for the isotope's tabulated quadrupole moment Q (Stone, IAEA, INDC(NDS)-0833, 2021).", "The gradient at Pd is what is left of large parts that cancel. In our repeats of gradients over 0.3 × 10²¹ V/m² that passed our other checks, our DFT code's and VASP's sizes differed by over a quarter at 3 of 36 sites of Pd and 12 of 55 of Pt.", "The gradient at Ni is less sure than the known error says. In our repeats of gradients over 0.3 × 10²¹ V/m² that passed our other checks, our DFT code's and VASP's sizes differed by over a quarter at 17 of 48 sites of Ni and 12 of 44 of Ir, against 4% of all others."], "caution": "Some of these results are doubtful; see the notes after them.", "values": {"sites": {"Sc": {"Vzz_1e21_V_per_m2": 1.17, "asymmetry": 0.19, "isotope": "45Sc", "quadrupole_coupling_size_MHz": 6.23, "highest_NQR_line_MHz": 1.33}, "Ni": {"Vzz_1e21_V_per_m2": 4.21, "asymmetry": 0.0, "isotope": "61Ni", "quadrupole_coupling_size_MHz": 16.5, "highest_NQR_line_MHz": 8.25}, "Pd": {"Vzz_1e21_V_per_m2": 16.0, "asymmetry": 0.0, "isotope": "105Pd", "quadrupole_coupling_size_MHz": 255, "highest_NQR_line_MHz": 76.6}, "Ga": {"Vzz_1e21_V_per_m2": 3.29, "asymmetry": 0.74, "Vzz_axis": "along c", "isotope": "69Ga", "quadrupole_coupling_size_MHz": 13.6, "highest_NQR_line_MHz": 7.39}}}, "structure": {"cell": {"a": 7.18, "c": 3.335}, "sites": [["Sc", "3f", 0.3963, 0, 0], ["Ni", "1a", 0, 0, 0], ["Pd", "2d", "1/3", "2/3", 0.5], ["Ga", "3g", 0.7437, 0, 0.5]], "relaxed_in": "r²SCAN", "starting_structure": "a calculated one from the Open Quantum Materials Database"}, "ground_state": {"method": "r²SCAN", "program": "our DFT code", "energy_above_hull_meV_per_atom": 0, "magnetic_order": "none"}, "notes_on_the_results": {"notes": ["By Löwdin's projections, Ga's p orbital along the axis of Vzz holds 0.80 electrons, and the two across it 0.90 each on average. These counts move charge from anions to cations, so they compare only between sites with like neighbours, and to about 0.03 electron. In our tests an imbalance of under 0.2 electron followed the gradient poorly.", "At Sc, Ni and Pd, a coarser mesh of k-points may change the gradient by up to a quarter, or by 0.04 × 10²¹ V/m² where it is small."]}, "run_times": {"this_property": ["Our DFT code, r²SCAN single point with electric field gradients (9 atoms, 3,456 k-points): 30 s on 16 vCPUs (AMD EPYC).", "Our DFT code, r²SCAN single point with electric field gradients (9 atoms, 1,539 k-points): 55 s on 4 vCPUs (AMD EPYC).", "Our DFT code, r²SCAN single point (9 atoms, 735 k-points): 39 s on 4 vCPUs (AMD EPYC).", "Together these used 14 vCPU-minutes."]}}